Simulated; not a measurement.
{"formula": "HgCdS2", "space_group": "Pmn2_1", "property": "point defect", "of": {"defect": "Sm on Hg's site"}, "method": {"name": "r²SCAN+rVV10 supercell at one k-point, searched from several starting structures in PBEsol, corrected for its size, and set against HSE06's band edges, with the 4f electrons of Sm held in the core, as many as Sm³⁺ has", "program": "VASP 6.6.1, with our DFT code for the band edges and the permittivity, and pydefect 0.10.1 for the correction", "known_error": "This sort of defect wasn't checked systematically, but donors' levels deeper than 0.1 eV were 0.4 eV from measured ones on average, and anion vacancies' 0.6 eV; any level at which the 4f shell of Sm gains or loses an electron is missing, and so is any charge that needs one; formation energies were 0.5 eV off for Schottky and Frenkel pairs, nearly all in halides, and a like calculation of neutral oxygen vacancies was 0.8 eV off."}, "notes": ["Charges from +1 to −1 were calculated, in a supercell of 48 atoms whose images lie 9.9 Å apart. There, at one mean-value k-point, away from Γ, VASP relaxed nine defect structures with PBEsol, and then, with r²SCAN+rVV10, the best at each charge that the defect held. A relaxation stops, often at its first step in the second functional, once it is predicted to gain under 4 meV more in the first or 8 meV in the second, and that gain is counted. One that runs out of steps may have up to 50 meV left. The size correction (after Kumagai and Oba) uses a static permittivity of 12.4 to 14.1 by axis.", "Only the nearest neighbours are listed, so longer bonds may be left out.", "The remaining notes are on the crystal's structure and ground state.", "Without spin–orbit coupling, a narrow gap in r²SCAN+rVV10 of a compound of Sb, Te, Hg or Tl can be too wide as well as too narrow."], "values": {"host_band_gap_eV": 1.24, "stable_charges": [1, 0], "transition_levels": [{"charges": "+1/0", "above_valence_band_eV": 1.23, "below_conduction_band_eV": 0.01, "kind": "shallow donor"}], "formation_energy_with_fermi_level_at_valence_band_top_eV": {"+1": -0.02, "0": 1.21, "-1": 3.21}, "formation_energy_with_fermi_level_in_mid_gap_eV": 0.6, "growth_for_these_energies": {"favours_the_defect": "most", "chemical_potentials_from_elements_at_0_K_eV": {"Sm": -5.36, "Hg": 0.0}, "in_equilibrium_with": ["the phases into which the crystal would decompose, in its place", "elemental Hg", "solid CdS from the Materials Project", "solid Sm₂S₃ from the Materials Project"]}}, "structure": {"cell": {"a": 4.162, "b": 7.18, "c": 6.78}, "sites": [["Hg", "2a", 0, 0.0849, 0], ["Cd", "2a", 0, 0.4174, 0.4981], ["S", "2a", 0, 0.0846, 0.6222], ["S", "2a", 0, 0.4207, 0.1242]], "relaxed_in": "r²SCAN+rVV10", "starting_structure": "a calculated one from the Alexandria database"}, "ground_state": {"method": "r²SCAN+rVV10", "program": "our DFT code", "energy_above_hull_meV_per_atom": 25, "magnetic_order": "none"}, "notes_on_the_results": {"notes": ["Aligned by the mean electrostatic potential, HSE06's valence-band top lies 0.35 eV below r²SCAN+rVV10's, and its conduction-band bottom 0.29 eV above r²SCAN+rVV10's, whose gap is 0.61 eV with the supercell's settings. These values leave out spin–orbit coupling, which narrows the ground state's gap by 0.02 eV. Unless it is said below, a deep level stays put while those edges move, so its depth changes by that edge's shift.", "The level (+1/0) is shallow: no deeper state of its electron was found by a search that began in PBEsol, and a hydrogen-like model with a calculated band mass of 0.11 free-electron masses binds it by under 0.01 eV. No negative state was found to be stable in the gap (though the crossing (+1/−1) lies only 0.38 eV inside the conduction band).", "At a charge of +1, it has 4 S at 2.65 Å, where Hg had 4 S at 2.55 Å.", "At a charge of −1 it or the atoms near it can rearrange, but the best such structure that was found misses being stable by 0.76 eV where it comes nearest: it has 6 S at 2.70 to 3.09 Å, where Hg had 4 S at 2.55 Å, and lies 0.8 Å off the site, and one S atom has moved 1.5 Å towards the defect's site.", "These energies put the crystal 25 meV per atom above its competing phases of other formulas, which is within the functional's error, so it is taken as level with them, which narrows the chemical potentials' range or fixes them.", "The 4f electrons of Sm are held in the core, so any band edge, level or trapping that they would bring is left out. At a charge of −1 the extra electrons spread widely from each of the search's usual starting structures that settled in PBEsol, whose conduction band lies too low. So four distorted starting structures were relaxed again at a k-point where that band lies 0.94 eV higher. The lowest structure that kept those electrons localised was relaxed in r²SCAN+rVV10 at the usual k-point, and kept them there too.", "With the Fermi level less than 0.02 eV above the valence-band top its energy is below zero, so it would form until it had pushed the Fermi level back."]}, "run_times": {"this_property": ["Our DFT code, r²SCAN single point, 2 runs (8 atoms): 9 s (54 k-points) and 19 s (180 k-points) on 4 vCPUs (AMD EPYC).", "Our DFT code, r²SCAN single point with band energies (8 atoms, 128 k-points, bands at 142 k-points): 17 s on 16 vCPUs (AMD EPYC).", "Our DFT code, r²SCAN single point with band energies, 2 runs (8 atoms, bands at 4 k-points): 15 s (108 k-points) and 17 s (128 k-points) on 4 vCPUs (AMD EPYC).", "Our DFT code, HSE06 single point (8 atoms, 108 k-points): 58 s on 16 vCPUs (AMD EPYC).", "Our DFT code, r²SCAN DFPT Γ-point phonons, permittivity and Born charges with their ground state (8 atoms, 180 k-points, further k-points of its own for the field's response): 65 s on 16 vCPUs (AMD EPYC).", "pydefect, finite-size charge corrections, 9 runs: 1 to 2 s each on 4 vCPUs (AMD EPYC), summing to 16 s.", "Its runs, timed or not, include those on the perfect crystal, and any on an element, but not those behind its hull of competing phases."]}}